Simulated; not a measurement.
{"formula": "Ba3Ca2As4", "space_group": "C2/m", "property": "Bader charges", "method": {"name": "r²SCAN+rVV10, with Bader's analysis of the density", "program": "our DFT code", "known_error": "In our tests on over 100 crystals, our DFT code's and VASP's mean charges of an element differed by 0.01 e in the median, and by about 0.3 e at most, in perchlorates, where our DFT code's match a calculation with all the electrons."}, "notes": ["Sites are numbered by element in the order of the structure's list, and are given only where an element's atoms differ by 0.05 e or more.", "A Bader charge is not an oxidation state: in a salt it's usually smaller, and in an alloy it also counts how the atoms share the space.", "Our own script averages the atoms' charges, and gives any maximum of the density on a bond between two like atoms of a non-metal or metalloid to those atoms.", "Electrons between the atoms, as in an electride, count as an atom's unless the density has a maximum there."], "caution": "The crystal's structure or ground state is in some doubt; see the notes after the results.", "structure": {"cell": {"a": 17.297, "b": 4.928, "c": 7.199, "beta": 108.87}, "sites": [["Ba", "2a", 0, 0, 0], ["Ba", "4i", 0.138, 0, 0.5602], ["Ca", "4i", 0.3302, 0, 0.0014], ["As", "4i", 0.2109, 0, 0.2013], ["As", "4i", 0.4937, 0, 0.3224]], "relaxed_in": "r²SCAN+rVV10", "starting_structure": "a calculated one from the Alexandria database"}, "values": {"mean_charges_e": {"Ba": 1.31, "Ca": 1.35, "As": -1.66}, "charges_of_unlike_sites_e": {"Ba1": 1.26, "Ba2": 1.33, "As1": -1.97, "As2": -1.34}, "mean_basin_volumes_Å3": {"Ba": 29.8, "Ca": 15.3, "As": 42.6}}, "ground_state": {"method": "r²SCAN+rVV10", "program": "our DFT code", "energy_above_hull_meV_per_atom": 51, "magnetic_order": "none"}, "notes_on_the_results": {"notes": ["The remaining notes are on the crystal's structure and ground state.", "The ground state's bands, in r²SCAN+rVV10, touch or overlap only slightly, and that functional can close a real gap."]}, "run_times": {"this_property": ["Our DFT code, r²SCAN+rVV10 single point with Bader charges (9 atoms, 144 k-points): 33 s on 4 vCPUs (AMD EPYC)."]}}